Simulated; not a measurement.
{"formula": "C20H40CuN6O6", "space_group": "P-1", "property": "orbital make-up of the electronic states", "method": {"name": "r²SCAN+rVV10, with Löwdin's projections of the states", "program": "our DFT code", "known_error": "In our tests on 61 crystals, our DFT code and VASP agreed within 0.05 eV on a centre and 1 point on a share nine times in ten, but another choice of orbitals often changes a share by 10 to 60% of itself, and typically moves a centre by 0.1 eV, or by 0.3 for an early metal's d and 0.7 for a metal's p."}, "notes": ["Our DFT code projects the states on free atoms' orbitals, made orthogonal by Löwdin's method, and our own script averages over energy, so counts and shares are approximate.", "A shell's centre is the mean energy of the middle 80% of its filled states, over all its element's atoms, and its marks are the means around their 10% and 90% points. Its count includes its share of the bonds, so a formally empty shell has one too.", "Energies are from the valence-band top, and states are counted down to −12 eV. A shell may have gaps between its marks, so its centre is a mean and needn't be a level. Weight in a distant band can pull a mark far out, and the centre too.", "The shares of the highest filled and the lowest empty state are means over any states that are degenerate with them. Those within 0.3 eV can differ, since a flatter band nearby can outweigh that state.", "The rest of the states lies in shells that aren't named, such as most elements' outer s, or in no orbital, as between the atoms. Most metals' empty p shells aren't projected on, so their neighbours' counts and shares take in part of that weight.", "The remaining notes are on the crystal's structure and ground state.", "r²SCAN binds monovalent Cu in oxides too weakly against divalent Cu and the metal, by about 0.1 eV for each Cu atom in our test against measurement. So it makes Cu₂O unstable against CuO and Cu, though the real one is stable.", "Without a U, the gap in r²SCAN+rVV10 of a compound with moments on an open d shell can be several times too narrow.", "r²SCAN+rVV10 can choose the wrong magnetic order, or give one to a crystal that really has none."], "caution": "Some of these results are doubtful; see the notes after them.", "structure": {"cell": {"a": 8.209, "b": 8.567, "c": 9.06, "alpha": 67.94, "beta": 69.28, "gamma": 75.88}, "sites": [["N", "2i", 0.0579, 0.0234, 0.7578], ["N", "2i", 0.1863, 0.7912, 0.0091], ["N", "2i", 0.3352, 0.1614, 0.0077], ["H", "2i", 0.0419, 0.0318, 0.2393], ["H", "2i", 0.0243, 0.4317, 0.3047], ["H", "2i", 0.0986, 0.4603, 0.0912], ["H", "2i", 0.0807, 0.3991, 0.8312], ["H", "2i", 0.0868, 0.198, 0.5151], ["H", "2i", 0.1104, 0.6914, 0.8688], ["H", "2i", 0.1383, 0.5884, 0.4198], ["H", "2i", 0.1541, 0.257, 0.6492], ["H", "2i", 0.1587, 0.8288, 0.5533], ["H", "2i", 0.2287, 0.7772, 0.2925], ["H", "2i", 0.2746, 1.0063, 0.4448], ["H", "2i", 0.2941, 0.8422, 0.9945], ["H", "2i", 0.3035, 0.5683, 0.1521], ["H", "2i", 0.3294, 0.9819, 0.7084], ["H", "2i", 0.3306, 0.5336, 0.6593], ["H", "2i", 0.3841, 0.5076, 0.9204], ["H", "2i", 0.4445, 0.4831, 0.369], ["H", "2i", 0.4704, 0.7534, 0.3922], ["H", "2i", 0.4545, 0.1695, 0.4925], ["H", "2i", 0.4992, 0.686, 0.8186], ["Cu", "1a", 0, 0, 0], ["C", "2i", 0.0454, 0.5282, 0.182], ["C", "2i", 0.0528, 0.1989, 0.6433], ["C", "2i", 0.1281, 0.7016, 0.3127], ["C", "2i", 0.1728, 0.6417, 0.1625], ["C", "2i", 0.2223, 0.7491, 0.8552], ["C", "2i", 0.2272, 0.9165, 0.7133], ["C", "2i", 0.2673, 0.8868, 0.5475], ["C", "2i", 0.392, 0.6292, 0.8202], ["C", "2i", 0.4318, 0.6006, 0.6538], ["C", "2i", 0.4392, 0.7695, 0.5138], ["O", "2i", 0.2627, 0.1369, 0.1606], ["O", "2i", 0.2519, 0.1517, 0.9188], ["O", "2i", 0.4884, 0.1973, 0.9418]], "relaxed_in": "r²SCAN+rVV10", "starting_structure": "a measured one from the Crystallography Open Database"}, "values": {"filled_shells": {"N 2p": {"electrons_per_atom": 3.1, "centre_eV": -6.69, "lower_mark_eV": -10.0, "upper_mark_eV": -2.4}, "H 1s": {"electrons_per_atom": 0.7, "centre_eV": -5.9, "lower_mark_eV": -10.4, "upper_mark_eV": -3.3}, "Cu 3d": {"electrons_per_atom": 9.4, "centre_eV": -2.33, "lower_mark_eV": -4.4, "upper_mark_eV": -1.0}, "C 2p": {"electrons_per_atom": 2.9, "centre_eV": -5.73, "lower_mark_eV": -9.4, "upper_mark_eV": -3.3}, "O 2p": {"electrons_per_atom": 4.5, "centre_eV": -4.08, "lower_mark_eV": -9.2, "upper_mark_eV": -1.4}}, "shares_within_0.3_eV_of_the_valence_band_top_percent": {"N 2p": 48, "Cu 3d": 29, "C 2p": 8, "H 1s": 7, "O 2p": 1, "the rest": 8}, "shares_within_0.3_eV_of_the_conduction_band_bottom_percent": {"Cu 3d": 53, "N 2p": 32, "H 1s": 4, "C 2p": 4, "the rest": 8}, "shares_of_the_highest_filled_state_percent": {"N 2p": 48, "Cu 3d": 29, "C 2p": 8, "H 1s": 7, "the rest": 8}, "shares_of_the_lowest_empty_state_percent": {"Cu 3d": 53, "N 2p": 32, "H 1s": 4, "C 2p": 4, "the rest": 8}, "other_spins_edge_below_the_valence_band_top_eV": 0.43, "other_spins_edge_above_the_conduction_band_bottom_eV": 1.31, "top_and_bottom_have_opposite_spins": true}, "ground_state": {"method": "r²SCAN+rVV10", "program": "our DFT code", "energy_above_hull_meV_per_atom": 215, "magnetic_order": "ferromagnetic", "kind_of_order_is_decided_in_this_method": false}, "notes_on_the_results": {"notes": ["What a shell has below the lowest energy that is counted, as in the 2s bands of N, O and F, is left out, so its count can be short. That limit may run through a band here, so the marks and centres of H 1s may depend on it.", "The remaining notes are on the crystal's structure and ground state.", "The magnetic order is undecided, since the lowest states are too close to rank with confidence. The spins lie 8.2 Å or more apart and hardly couple, so they would be paramagnetic at all but the lowest temperatures."]}, "run_times": {"this_property": ["Our DFT code, r²SCAN+rVV10 single point with density of states (73 atoms, 48 k-points, 392-point k-mesh for the density of states, spin-polarised): 4.9 min on 16 vCPUs (AMD EPYC)."]}}